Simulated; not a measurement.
{"material": "amorphous SiO₂/largely crystalline HfO₂ with an oxide layer of 75% Ho and 25% Nb", "family": "dipole layers between amorphous silica and largely crystalline hafnia", "design": {"dopant": "Nb", "codopant": "Ho", "share": 75}, "added_cations_1e14_per_cm2": {"Ho": 5.44, "Nb": 1.81}, "method": "Learned potentials made this structure. NEP89 quenched the two films, and PET-MAD relaxed them, and then, with every mass set to 25 u, melted the middle of the stack at 5000 K, held it at 3200 K for 4.5 ps, cooled it to 1400 K in 9 ps and then to 100 K, and relaxed it. r²SCAN in our DFT code at 500 eV (PAW, Γ point, dipole correction) then relaxed it for up to 12 steps, towards 0.12 eV/Å. Atoms tagged 0 stayed where the potentials put them, and those tagged 2 moved as one body. The undoped stacks' and crystalline oxides' values were calculated beforehand in our DFT code, with the same PAW files. A threshold shift is the vacuum step of a blank, which is the same stack with a layer of HfO₂, less this stack's. The learned potential is poor for open 4f shells, so it melted Y in place of Ho, and only the DFT relaxation tells the two apart. There Ho is trivalent, with its 4f electrons held in the core, so their levels are left out of the gap.", "check_against_measurements": "This method missed its check: for six elements, differences between mean shifts were 0.32 V off, where 0.25 was allowed and predicting no change gives 0.44. That supports a large change's direction, and not its size. The other quantities are unchecked. No measured shift was compared for Ho. No measured shift was compared for Nb.", "limits": "There is no silicon channel, gate metal or fixed charge, and the layer was put at the interface by hand. The potentials have no explicit long-range electrostatics. PET-MAD's energies favour large dipoles more than r²SCAN's do, so it probably exaggerates differences between layers. The slab's free faces can set its gap. The melt's height is fixed by an assumed volume for each oxide, which the added thickness mostly repeats.", "note": "This is one small glass. Its step scatters from glass to glass by 0.6 to 1.2 V, depending on the layer, so only the mean of many is a prediction. A state's shares are as our DFT code divides it among the atoms, and another division would give other shares.", "caution": "Some of these results are doubtful; see the notes after them.", "zero_of_the_shifts": "The blank only adds HfO₂ to HfO₂, which should shift nothing, yet its vacuum step lies 0.26 ± 0.05 V from that of the stack with no layer, for an unknown cause. So the zero of these shifts is unsure by about that much, and those from the blank were mostly more negative than the measured ones.", "threshold_shift_of_all_cells_V": {"mean": -0.393, "standard_error": 0.077, "cells": 127, "mean_from_the_stack_with_no_layer": -0.137}, "r2SCAN": {"vacuum_step_hafnia_less_silica_eV": 0.264, "slab_gap_eV": 3.208, "highest_filled_state_shares": {"Si": 0.0, "O": 0.93, "Hf": 0.05, "Nb": 0.0, "Ho": 0.01}, "lowest_empty_state_shares": {"Si": 0.0, "O": 0.32, "Hf": 0.03, "Nb": 0.62, "Ho": 0.03}, "threshold_shift_V": -1.668, "largest_force_left_eV_per_angstrom": 0.082, "dopants": {"Ho": {"effective_coordination_number": 4.59, "oxygen_bond_angstrom": 2.204, "share_of_its_oxygens_on_Si": 0.24, "share_of_its_oxygens_on_Hf": 0.62}, "Nb": {"effective_coordination_number": 5.85, "oxygen_bond_angstrom": 2.002, "share_of_its_oxygens_on_Si": 0.18, "share_of_its_oxygens_on_Hf": 0.55}}, "Si_O_Si_bridges": 44, "oxygens_on_one_Si": 8, "O_O_bonds": 0}, "structure_from_the_learned_potentials": {"cell_angstrom": [10.5, 10.5, 29.0], "elements": "Si O Si O O Si Si O Si O O O O Si O Si O O O O Si O Si O O Si Si Si O O O O Si O O Si O O O Si O O O Si O Si O O O O O O O Si Si O O O O O O O Si Si Si O Si O O Si O O O Hf O O O Hf Hf O Hf O O O O O O O O O O Hf O O O Hf O O O Hf O O O O O Hf O O O Hf O Hf O Hf Hf O Hf O O O O O Hf Hf O Hf Hf O O O Hf O Hf Hf O O Hf O O O Hf O Hf Hf Nb O O O O O Ho O O O Ho O Ho Ho O O Ho O O Nb O Ho", "tags": "0000110001101111111110100001111010101101010011010100110011100000000011001221112122121221222111111121221122212212212212111222111122122112212221111111111111111111111111", "positions_angstrom": [[4.75, 7.036, 8.53], [2.42, 5.132, 5.784], [0.911, 1.338, 6.049], [9.968, 1.146, 5.28], [10.3, 8.416, 14.879], [7.254, 5.579, 9.198], [4.015, 5.354, 6.161], [6.361, 6.863, 8.74], [9.177, 10.267, 5.713], [10.101, 7.78, 9.6], [10.242, 7.9, 17.9], [8.077, 5.046, 7.882], [2.35, 1.708, 10.83], [3.862, 1.21, 10.567], [6.227, 4.484, 9.887], [9.487, 6.98, 10.902], [2.562, 3.716, 12.692], [8.936, 2.816, 14.181], [4.376, 0.979, 9.059], [2.008, 8.9, 9.36], [2.056, 4.691, 9.272], [4.184, 5.686, 7.77], [3.135, 8.727, 10.556], [8.884, 2.545, 7.994], [4.571, 6.675, 5.373], [6.017, 2.934, 6.136], [1.333, 4.062, 6.377], [8.063, 0.707, 10.671], [2.35, 8.131, 11.837], [4.972, 5.138, 12.119], [3.833, 10.132, 11.065], [9.097, 10.41, 7.353], [1.617, 2.906, 11.664], [2.568, 8.235, 5.392], [4.778, 2.519, 11.116], [8.727, 3.839, 7.021], [9.004, 8.126, 11.978], [6.952, 1.285, 9.667], [7.56, 3.459, 5.932], [9.465, 1.766, 13.106], [10.188, 4.301, 6.384], [8.344, 1.676, 11.917], [1.618, 2.688, 5.543], [0.97, 7.788, 8.745], [1.174, 4.022, 10.492], [7.522, 8.709, 12.393], [4.386, 8.223, 7.469], [0.057, 6.194, 11.75], [6.209, 0.022, 7.388], [9.463, 0.668, 9.781], [0.701, 8.116, 7.211], [10.209, 9.089, 5.192], [3.533, 4.624, 10.021], [6.051, 6.14, 12.979], [6.171, 10.5, 5.758], [0.667, 1.459, 7.648], [4.146, 7.559, 9.958], [5.246, 6.381, 14.378], [1.634, 6.263, 9.045], [5.818, 1.536, 5.297], [7.659, 10.104, 5.182], [1.819, 3.884, 7.899], [4.148, 8.184, 5.847], [5.887, 1.155, 8.498], [1.2, 8.951, 5.906], [4.926, 4.071, 5.744], [9.696, 1.158, 8.239], [5.078, 9.391, 5.257], [0.347, 2.247, 12.383], [4.915, 4.131, 10.782], [1.77, 10.483, 5.918], [5.759, 2.565, 7.707], [4.358, 7.764, 19.999], [4.309, 2.459, 23.393], [0.309, 9.463, 21.805], [1.32, 2.384, 18.178], [1.993, 6.016, 14.236], [5.635, 9.396, 19.623], [6.975, 7.709, 22.29], [1.594, 7.726, 20.079], [4.312, 5.958, 23.392], [3.166, 0.71, 23.815], [1.422, 0.718, 20.174], [5.608, 7.708, 23.763], [9.63, 10.402, 16.99], [0.311, 5.961, 21.805], [5.559, 9.462, 21.806], [9.508, 0.398, 19.53], [0.356, 4.209, 23.76], [8.085, 2.459, 22.002], [8.087, 5.96, 22.0], [0.009, 2.271, 19.671], [3.841, 5.661, 18.688], [7.334, 9.515, 18.431], [2.783, 4.08, 16.33], [5.585, 6.056, 19.631], [3.793, 2.882, 19.023], [8.912, 5.663, 18.877], [8.415, 4.21, 23.813], [2.999, 7.619, 18.488], [5.556, 2.461, 21.806], [3.167, 7.71, 23.814], [9.172, 5.396, 15.711], [4.625, 8.929, 17.838], [0.306, 2.458, 21.802], [9.561, 2.458, 23.389], [3.165, 4.21, 23.817], [6.863, 7.64, 20.156], [5.607, 4.208, 23.762], [9.563, 9.458, 23.393], [6.866, 0.77, 20.184], [9.56, 5.958, 23.39], [0.359, 0.71, 23.762], [2.446, 4.195, 18.218], [1.724, 4.21, 22.289], [2.837, 9.46, 22.003], [0.098, 6.158, 19.653], [5.559, 5.959, 21.805], [6.396, 6.597, 17.839], [9.451, 7.898, 20.16], [8.922, 2.512, 18.451], [8.417, 0.711, 23.817], [4.311, 9.46, 23.391], [6.974, 0.71, 22.291], [6.372, 4.197, 20.086], [0.241, 9.286, 19.472], [8.225, 7.501, 18.435], [7.585, 0.602, 16.035], [2.834, 2.46, 22.004], [2.838, 5.958, 22.003], [2.806, 0.99, 18.636], [5.607, 0.711, 23.764], [1.724, 0.709, 22.288], [3.091, 9.665, 16.036], [4.922, 9.767, 15.282], [8.086, 9.46, 22.009], [1.726, 7.71, 22.288], [4.363, 0.516, 19.775], [8.417, 7.707, 23.816], [0.358, 7.711, 23.761], [6.973, 4.21, 22.288], [1.05, 4.216, 20.029], [5.612, 2.333, 19.701], [7.85, 4.278, 14.851], [8.137, 0.819, 18.051], [6.361, 1.801, 17.884], [2.018, 9.6, 18.127], [7.949, 8.185, 16.317], [2.929, 7.649, 16.41], [5.922, 3.488, 15.147], [5.734, 7.894, 16.087], [3.537, 1.029, 16.769], [7.368, 9.855, 11.238], [1.377, 5.954, 18.014], [5.572, 1.398, 15.896], [2.12, 10.062, 14.426], [0.542, 6.546, 15.952], [3.727, 4.599, 14.599], [9.736, 0.296, 13.748], [6.385, 7.535, 12.202], [0.776, 9.261, 13.156], [8.278, 6.065, 10.339], [7.4, 5.318, 13.244], [8.851, 9.586, 15.453], [7.518, 9.21, 13.907], [2.044, 5.921, 12.167]]}, "structure_after_r2SCAN": {"cell_angstrom": [10.5, 10.5, 29.0], "elements": "Si O Si O O Si Si O Si O O O O Si O Si O O O O Si O Si O O Si Si Si O O O O Si O O Si O O O Si O O O Si O Si O O O O O O O Si Si O O O O O O O Si Si Si O Si O O Si O O O Hf O O O Hf Hf O Hf O O O O O O O O O O Hf O O O Hf O O O Hf O O O O O Hf O O O Hf O Hf O Hf Hf O Hf O O O O O Hf Hf O Hf Hf O O O Hf O Hf Hf O O Hf O O O Hf O Hf Hf Nb O O O O O Ho O O O Ho O Ho Ho O O Ho O O Nb O Ho", "tags": "0000110001101111111110100001111010101101010011010100110011100000000011001221112122121221222111111121221122212212212212111222111122122112212221111111111111111111111111", "positions_angstrom": [[4.75, 7.036, 8.53], [2.42, 5.132, 5.784], [0.911, 1.338, 6.049], [9.968, 1.146, 5.28], [10.336, 8.3, 14.663], [7.247, 5.566, 9.19], [4.015, 5.354, 6.161], [6.361, 6.863, 8.74], [9.177, 10.267, 5.713], [10.088, 7.772, 9.564], [10.253, 7.67, 17.616], [8.077, 5.046, 7.882], [2.314, 1.68, 10.718], [3.83, 1.184, 10.504], [6.206, 4.469, 9.841], [9.503, 6.94, 10.862], [2.592, 3.629, 12.595], [8.96, 2.724, 14.151], [4.363, 0.945, 9.004], [2.013, 8.897, 9.349], [2.034, 4.693, 9.265], [4.184, 5.686, 7.77], [3.142, 8.708, 10.543], [8.884, 2.545, 7.994], [4.571, 6.675, 5.373], [6.017, 2.934, 6.136], [1.333, 4.062, 6.377], [8.044, 0.664, 10.646], [2.378, 8.07, 11.798], [4.946, 5.082, 12.057], [3.833, 10.119, 11.025], [9.097, 10.41, 7.353], [1.598, 2.856, 11.602], [2.568, 8.235, 5.392], [4.758, 2.481, 11.042], [8.727, 3.839, 7.021], [8.972, 8.081, 11.9], [6.949, 1.293, 9.656], [7.56, 3.459, 5.932], [9.462, 1.694, 13.052], [10.188, 4.301, 6.384], [8.301, 1.624, 11.899], [1.618, 2.688, 5.543], [0.97, 7.788, 8.745], [1.147, 4.013, 10.465], [7.474, 8.629, 12.288], [4.386, 8.223, 7.469], [0.125, 6.226, 11.701], [6.209, 0.022, 7.388], [9.455, 0.65, 9.77], [0.701, 8.116, 7.211], [10.209, 9.089, 5.192], [3.513, 4.608, 9.986], [6.075, 6.058, 12.876], [6.171, 10.5, 5.758], [0.667, 1.459, 7.648], [4.143, 7.537, 9.948], [5.314, 6.308, 14.286], [1.628, 6.262, 9.018], [5.818, 1.536, 5.297], [7.659, 10.104, 5.182], [1.819, 3.884, 7.899], [4.148, 8.184, 5.847], [5.887, 1.155, 8.498], [1.2, 8.951, 5.906], [4.926, 4.071, 5.744], [9.696, 1.158, 8.239], [5.078, 9.391, 5.257], [0.317, 2.198, 12.294], [4.894, 4.092, 10.726], [1.77, 10.483, 5.918], [5.759, 2.565, 7.707], [4.314, 7.556, 19.661], [4.279, 2.262, 23.059], [0.278, 9.266, 21.471], [1.27, 2.188, 17.863], [2.048, 5.875, 14.087], [5.559, 9.176, 19.3], [6.945, 7.512, 21.956], [1.56, 7.55, 19.754], [4.281, 5.761, 23.058], [3.136, 0.513, 23.481], [1.37, 0.529, 19.851], [5.578, 7.511, 23.428], [9.623, 10.202, 16.867], [0.281, 5.764, 21.47], [5.529, 9.265, 21.472], [9.433, 0.226, 19.318], [0.326, 4.012, 23.425], [8.055, 2.262, 21.667], [8.057, 5.763, 21.665], [-0.028, 2.09, 19.361], [3.828, 5.468, 18.32], [7.211, 9.282, 18.077], [2.804, 3.798, 16.064], [5.558, 5.86, 19.285], [3.721, 2.706, 18.783], [8.87, 5.461, 18.62], [8.385, 4.013, 23.478], [2.936, 7.404, 18.16], [5.526, 2.264, 21.472], [3.137, 7.513, 23.48], [9.133, 5.327, 15.554], [4.56, 8.716, 17.486], [0.276, 2.261, 21.468], [9.53, 2.261, 23.055], [3.134, 4.013, 23.483], [6.825, 7.438, 19.828], [5.576, 4.011, 23.428], [9.533, 9.262, 23.059], [6.861, 0.597, 19.799], [9.53, 5.761, 23.056], [0.329, 0.514, 23.428], [2.406, 3.996, 17.928], [1.694, 4.013, 21.955], [2.807, 9.263, 21.668], [0.067, 5.982, 19.347], [5.529, 5.762, 21.471], [6.38, 6.421, 17.502], [9.414, 7.733, 19.832], [8.858, 2.325, 18.17], [8.387, 0.514, 23.483], [4.281, 9.263, 23.057], [6.944, 0.513, 21.957], [6.338, 4.007, 19.749], [0.209, 9.131, 19.158], [8.213, 7.287, 18.135], [7.566, 0.41, 15.836], [2.804, 2.263, 21.67], [2.808, 5.762, 21.668], [2.768, 0.811, 18.339], [5.577, 0.514, 23.43], [1.693, 0.512, 21.953], [3.076, 9.511, 15.751], [4.894, 9.651, 14.979], [8.056, 9.263, 21.675], [1.696, 7.512, 21.954], [4.344, 0.324, 19.452], [8.387, 7.51, 23.482], [0.328, 7.514, 23.427], [6.943, 4.012, 21.954], [1.02, 4.02, 19.71], [5.544, 2.17, 19.387], [7.828, 4.199, 14.728], [8.036, 0.641, 17.889], [6.298, 1.673, 17.577], [1.983, 9.443, 17.832], [8.042, 7.998, 16.064], [2.726, 7.53, 16.109], [5.894, 3.363, 14.914], [5.864, 7.888, 15.838], [3.558, 0.858, 16.503], [7.337, 9.796, 11.146], [1.364, 5.754, 17.713], [5.551, 1.249, 15.61], [2.101, 10.026, 14.165], [0.545, 6.449, 15.728], [3.791, 4.49, 14.459], [9.719, 0.192, 13.614], [6.366, 7.437, 12.048], [0.738, 9.159, 12.985], [8.318, 5.993, 10.305], [7.42, 5.212, 13.076], [8.891, 9.475, 15.297], [7.442, 9.086, 13.804], [2.116, 5.862, 12.076]]}, "notes_on_the_results": {"known_limit": "Where our DFT code holds a lanthanide's 4f shell in the core, it uses pslibrary's PAW files with an added f projector. That projector was set by agreement with VASP, so a repeat in VASP isn't wholly independent. "}, "run_times": ["melt and quench of 2 cells with the learned potential PET-MAD, 64 runs (166 atoms): 2,017 to 4,886 s each on 4 vCPUs (AMD EPYC, Intel Xeon).", "r²SCAN relaxation in our DFT code, 128 runs (166 atoms): 128 to 1,450 s each on 16 vCPUs (AMD EPYC, Intel Xeon).", "HSE06 single point in our DFT code, 4 runs (166 atoms): 413 to 630 s each on 16 vCPUs (AMD EPYC)."]}